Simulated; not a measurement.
{"formula": "La6CoRuIn2", "space_group": "Fm-3m", "property": "electric field gradients and quadrupole couplings", "method": {"name": "r²SCAN", "program": "dft", "known_error": "In our tests on 74 crystals, 83 quadrupole couplings of various elements lay typically 10% from the measured ones, and within 25% four times in five, though small ones can be far off."}, "notes": ["The gradients are for atoms at rest. Vzz is the tensor's principal value of largest size. A coupling is the size of eQVzz/h, for the isotope's tabulated quadrupole moment Q (Stone, IAEA, INDC(NDS)-0833, 2021).", "Spin–orbit coupling is left out, which can move the gradients at and beside In. In our tests it moved some heavy elements' by next to nothing, and Bi's in Bi₂Se₃ by over half.", "The remaining notes are on the crystal's structure and ground state.", "r²SCAN puts the magnetic metals Cr, Fe and Co too low in energy beside many of their compounds, so one that has been made can seem unstable, most of all where that element is among its competing phases."], "values": {"sites": {"La": {"Vzz_1e21_V_per_m2": 17.4, "asymmetry": 0.0, "Vzz_axis": "along ⟨100⟩ (along its bonds to Co and Ru)", "isotope": "139La", "quadrupole_coupling_size_MHz": 86.7, "highest_NQR_line_MHz": 18.6}, "Co": {"Vzz_1e21_V_per_m2": 0.0}, "Ru": {"Vzz_1e21_V_per_m2": 0.0}, "In": {"Vzz_1e21_V_per_m2": 0.0}}}, "structure": {"cell": {"a": 10.755}, "sites": [["La", "24e", 0.2468, 0, 0], ["Co", "4a", 0, 0, 0], ["Ru", "4b", 0.5, 0.5, 0.5], ["In", "8c", 0.25, 0.25, 0.25]], "relaxed_in": "r²SCAN", "starting_structure": "a calculated one from the Alexandria database"}, "ground_state": {"method": "r²SCAN", "program": "dft", "energy_above_hull_meV_per_atom": 59, "magnetic_order": "none"}, "notes_on_the_results": {"notes": ["Among the atoms of La, Vzz lies along 3 different directions."]}, "run_times": {"this_property": ["r²SCAN single point with electric field gradients (10 atoms, 11×11×11 k-mesh): 14 s on 16 vCPUs (AMD EPYC).", "r²SCAN single point with electric field gradients (10 atoms, 9×9×9 k-mesh): 24 s on 4 vCPUs (AMD EPYC).", "Together these used 5.3 vCPU-minutes."]}}